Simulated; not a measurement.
{"formula": "Sn2P2Se6", "space_group": "Pc", "property": "Bader charges", "method": {"name": "r²SCAN+rVV10, with Bader's analysis of the density", "program": "our DFT code", "known_error": "In our tests on over 100 crystals, our DFT code's and VASP's mean charges of an element differed by 0.01 e in the median, and by about 0.3 e at most, in perchlorates, where our DFT code's match a calculation with all the electrons."}, "notes": ["A Bader charge is not an oxidation state: in a salt it's usually smaller, and in an alloy it also counts how the atoms share the space.", "Our own script averages the atoms' charges, and gives any maximum of the density on a bond between two like atoms of a non-metal or metalloid to those atoms.", "The values leave out spin–orbit coupling.", "The remaining notes are on the crystal's structure and ground state.", "The gap in r²SCAN+rVV10 is typically 20 to 30% too narrow, by our tests."], "values": {"mean_charges_e": {"Sn": 0.99, "P": 0.41, "Se": -0.47}, "mean_basin_volumes_Å3": {"Sn": 24.6, "P": 14.7, "Se": 30.5}}, "structure": {"cell": {"a": 6.867, "b": 7.735, "c": 11.946, "beta": 124.34}, "sites": [["Sn", "2a", 0, 0.119, 0], ["Sn", "2a", 0.4584, 0.3644, 0.5079], ["P", "2a", 0.0752, 0.3597, 0.6459], ["P", "2a", 0.3231, 0.1463, 0.7748], ["Se", "2a", 0.094, 0.0602, 0.2617], ["Se", "2a", 0.3137, 0.4429, 0.1558], ["Se", "2a", 0.481, 0.0552, 0.6674], ["Se", "2a", 0.5696, 0.2519, 0.9772], ["Se", "2a", 0.8276, 0.2421, 0.4472], ["Se", "2a", 0.9042, 0.4529, 0.7437]], "relaxed_in": "r²SCAN+rVV10", "starting_structure": "a calculated one from the Materials Project"}, "ground_state": {"method": "r²SCAN+rVV10", "program": "our DFT code", "energy_above_hull_meV_per_atom": 10, "magnetic_order": "none"}, "run_times": {"this_property": ["Our DFT code, r²SCAN+rVV10 single point with Bader charges (20 atoms, 72 k-points): 33 s on 16 vCPUs (AMD EPYC)."]}}